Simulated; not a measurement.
{"formula": "Al3BC3", "space_group": "P6_3cm", "property": "point defect", "of": {"defect": "interstitial H"}, "method": {"name": "r²SCAN supercell at one k-point, searched from several starting structures in PBEsol, corrected for its size, and set against HSE06's band edges", "program": "VASP 6.6.1, with our DFT code for the band edges and the permittivity, and pydefect 0.10.1 for the correction", "known_error": "Hydrogen's levels were 0.07 eV from measured ones on average in eight semiconductors; formation energies were 0.5 eV off for Schottky and Frenkel pairs, nearly all in halides, and a like calculation of neutral oxygen vacancies was 0.8 eV off."}, "notes": ["Charges from +1 to −3 were calculated, in a supercell of 126 atoms whose images lie 10.2 Å apart. There, at one mean-value k-point, away from Γ, VASP relaxed 17 defect structures with PBEsol, and then, with r²SCAN, the best at each charge that the defect held. A relaxation stops, often at its first step in the second functional, once it is predicted to gain under 4 meV more in the first or 8 meV in the second, and that gain is counted. One that runs out of steps may have up to 50 meV left. The size correction (after Kumagai and Oba) uses a static permittivity of 8.8 to 16.7 by axis.", "H₂ is taken as no richer than at 1000 K and 1 bar, and all else is at 0 K.", "Only its likeliest places were calculated, so a lower one may have been missed. Only the nearest neighbours are listed, so longer bonds may be left out. HSE06 often makes so wide a gap too narrow, by a few tenths of an eV or, in the widest, by over 2 eV, so levels may lie further from one edge or both than is given, and one just inside the true gap may be missed. The edges' error also passes into the formation energies of charged states, and of those with a shallow or localised carrier.", "The remaining notes are on the crystal's structure and ground state.", "The gap in r²SCAN is typically 20 to 30% too narrow, by our tests."], "caution": "Some of these results are doubtful; see the notes after them.", "values": {"host_band_gap_eV": 2.58, "stable_charges": [1, -1], "further_charges_may_be_stable": true, "transition_levels": [{"charges": "+1/-1", "above_valence_band_eV": 1.4, "below_conduction_band_eV": 1.17}], "formation_energy_with_fermi_level_at_valence_band_top_eV": {"+1": 0.41, "-1": 3.21, "-2": 6.26, "-3": 8.98}, "formation_energy_with_fermi_level_in_mid_gap_eV": 1.69, "growth_for_these_energies": {"favours_the_defect": "most", "chemical_potentials_from_elements_at_0_K_eV": {"H": -0.71}, "in_equilibrium_with": ["H₂ gas at 1000 K and 1 bar"]}}, "structure": {"cell": {"a": 5.901, "c": 15.854}, "sites": [["Al", "2a", 0, 0, 0], ["Al", "4b", "1/3", "2/3", 0.0288], ["Al", "6c", 0.3201, 0, 0.1442], ["Al", "6c", 0.3474, 0, 0.8894], ["B", "2a", 0, 0, 0.2767], ["B", "4b", "1/3", "2/3", 0.2608], ["C", "2a", 0, 0, 0.186], ["C", "2a", 0, 0, 0.3665], ["C", "4b", "1/3", "2/3", 0.1702], ["C", "4b", "1/3", "2/3", 0.3512], ["C", "6c", 0.3331, 0, 0.0169]], "relaxed_in": "r²SCAN", "starting_structure": "a calculated one from the Alexandria database"}, "ground_state": {"method": "r²SCAN", "program": "our DFT code", "energy_above_hull_meV_per_atom": 0, "magnetic_order": "none"}, "notes_on_the_results": {"notes": ["Aligned by the mean electrostatic potential, HSE06's valence-band top lies 0.43 eV below r²SCAN's, and its conduction-band bottom 0.04 eV above r²SCAN's, whose gap is 2.10 eV with the supercell's settings. Unless it is said below, a deep level stays put while those edges move, so its depth changes by that edge's shift.", "The level (+1/−1) is where those two charges cross, but the charge 0 may be stable between them, since the search for a trapped electron found only one that has at most a quarter of its orbital on any one atom, and whose depth this method can't give. Such a carrier can still be a small polaron that one atom shares with its neighbours. By r²SCAN or r²SCAN+rVV10, with the self-interaction taken out, most that we examined had over two thirds of their orbital on seven atoms. The charge of −1 may not be stable at all, since the state at a charge of 0 may lie lower.", "At a charge of +1, it has 1 C at 1.10 Å. At a charge of −1, it has 1 B at 1.26 Å and 1 Al at 1.89 Å.", "At a charge of −3 it or the atoms near it can rearrange, but the best such structure that was found misses being stable by 0.62 eV where it comes nearest: it has 3 B at 1.39 to 1.95 Å and 1 Al at 2.03 Å, and 2 B atoms have moved 0.8 Å towards it.", "These further numbers aren't settled. A state at a charge of 0 isn't counted, since a carrier might trap itself more deeply. If it is counted, then by r²SCAN's own states, at +1, 0, −1, −2 and −3, (+1/0) lies 0.20 eV inside the conduction band. A carrier in a wide orbital is counted from its band edge there, and moves with it from r²SCAN to HSE06. The energy of a hole in a wide orbital depends on the cell. At its one k-point, the perfect crystal's highest filled level lies 0.22 eV below the valence-band top. At a charge of 0 the search for a trapped electron found one that is bound by 0.31 eV, but only 17% of it lies on its leading atom. The distortion that traps the electron costs 0.73 eV, so that its light would peak at 1.53 eV."]}, "run_times": {"this_property": ["Our DFT code, r²SCAN single point (42 atoms, 32 k-points): 20 s on 4 vCPUs (Intel Xeon).", "Our DFT code, HSE06 single point with band energies (42 atoms, 32 k-points, bands at 1 k-point): 2.8 min on 16 vCPUs (Intel Xeon).", "Our DFT code, r²SCAN single point with band energies (42 atoms, 50 k-points, bands at 4 k-points): 18 s on 16 vCPUs (Intel Xeon).", "Our DFT code, r²SCAN DFPT Γ-point phonons, permittivity and Born charges with their ground state (42 atoms, 50 k-points, further k-points of its own for the field's response): 4.0 min on 16 vCPUs (Intel Xeon).", "pydefect, finite-size charge corrections, 24 runs: 2 to 9 s each on 4 vCPUs (AMD EPYC), summing to 88 s.", "Its runs, timed or not, include those on the perfect crystal, and any on an element, but not those behind its hull of competing phases."]}}